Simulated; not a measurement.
{"formula": "Cr2RhPt9", "space_group": "P4/mmm", "property": "magnetic ground state among collinear orders", "method": {"name": "r²SCAN", "program": "dft", "known_error": "On metals of V to Ni other than oxides and halides in our tests, it told rightly whether a magnet has a net moment or is an antiferromagnet in 82 of 96, made strong magnets' net moments 14% too large on average, and gave moments to 13 of 22 that have no magnetic order. Its competing phases and elements may have used any of our builds. Put on one zero, their energies agreed within 0.13 meV per atom in nine of ten, but about one magnetic run in fifty ended in another state."}, "notes": ["The moments are spins alone, and a site's is that within a sphere whose radius is about 0.4 of its atom's shortest bond.", "The values with spin–orbit coupling rest on a further run, with no atom moved and the spins started along c. All the others leave it out.", "r²SCAN puts the magnetic metals Cr, Fe and Co too low in energy beside many of their compounds, so one that has been made can seem unstable, most of all where that element is among its competing phases.", "Plain r²SCAN's moments in the antiferromagnetic metals that we tested were about right where the measured ones are large, but 1 to 2 μB too high where those are about 2 μB or less. Plain r²SCAN also gives moments, small or large, to many metals that have no magnetic order.", "The magnetic orders were compared without spin–orbit coupling, which is strong on Rh, and can change which is lowest."], "caution": "Some of these results are doubtful; see the notes after them.", "values": {"magnetic_order": "antiferromagnetic", "kind_of_order_is_decided_in_this_method": true, "net_moment_μB_per_formula_unit": 0.0, "site_moments_μB": {"Cr": [3.17, -3.17], "Rh": [0.97, -0.97]}, "with_spin_orbit": {"sizes_of_spin_moments_μB": {"Cr": 3.16, "Rh": 0.89}}, "without_it_on_the_same_k_points": {"sizes_of_spin_moments_μB": {"Cr": 3.18, "Rh": 1.01}}, "list_of_orders": [{"order": "the ground state's order (spins opposed in all of the Cr–Cr pairs at 3.90 Å, all at 3.92 Å and none at 7.82 Å)", "energy_meV_per_magnetic_atom": -28}, {"order": "spins opposed in all of the Cr–Cr pairs at 3.90 Å, none at 3.92 Å and none at 7.82 Å", "energy_meV_per_magnetic_atom": -7.2}, {"order": "parallel spins on Cr with Rh opposed", "energy_meV_per_magnetic_atom": 0}, {"order": "spins opposed in all of the Cr–Cr pairs at 3.90 Å, all at 3.92 Å and all at 7.82 Å", "energy_meV_per_magnetic_atom": 17.1}]}, "structure": {"cell": {"a": 3.899, "c": 11.751}, "sites": [["Cr", "2g", 0, 0, 0.3321], ["Rh", "1a", 0, 0, 0], ["Pt", "1c", 0.5, 0.5, 0], ["Pt", "2e", 0, 0.5, 0.5], ["Pt", "2h", 0.5, 0.5, 0.3346], ["Pt", "4i", 0, 0.5, 0.169]], "relaxed_in": "r²SCAN", "starting_structure": "a calculated one from the Alexandria database"}, "ground_state": {"method": "r²SCAN", "program": "dft", "energy_above_hull_meV_per_atom": 6}, "notes_on_the_results": {"notes": ["By their coarse meshes of k-points, the list's energies can be several meV off.", "Spins are opposed in all of the Cr–Cr pairs at 3.90 Å and in all at 3.95 Å. The spins form (111) layers 0.9 to 1.8 Å apart, two up and two down.", "This is the lowest state found from 13 collinear starts. The list's distances and energies, per Cr, are from rougher runs with fewer k-points, on the structure relaxed from parallel spins. With the two compared states relaxed and with the full k-points, this state lies 15.2 meV per Cr below the state whose large Cr spins are parallel. The list leaves out further states, from +21 up."]}}